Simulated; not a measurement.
{"formula": "NaYbGeO4", "space_group": "Pnma", "property": "magnetic ordering temperature, exchange couplings and magnons", "method": {"name": "r²SCAN fit to collinear orders' energies, with a classical Monte Carlo", "program": "The DFT code and UppASD 6.0.2", "known_error": "Our tests had too few crystals with such spins to give its error."}, "notes": ["These values belong to the calculated collinear order, which may well not be the real one, and another order would have others.", "The couplings are from the energies of collinear orders, with the relaxed crystal held. 15 runs were made, in cells of up to 56 atoms. The k-meshes have 24 to 48 points.", "The Curie–Weiss temperature is much rougher than an ordering temperature, and can have the wrong sign where couplings compete.", "With the same couplings, quantum spins S would have mean-field and Curie–Weiss temperatures (S + 1)/S times as large as these classical ones.", "The remaining notes are on the crystal's structure and ground state.", "r²SCAN binds trivalent Yb too weakly, by about 0.6 eV for each Yb atom beyond its usual error, and divalent YbCl₂ by 0.4, in our tests against measurement. It also puts Yb's filled 4f levels too high, which narrows the gap of a compound of divalent Yb or closes it.", "Beside the open 4f shell of trivalent Ce, Eu or Yb, the gap in r²SCAN usually opens at the 4f levels, and was 4 to 8 times too narrow in our tests on five oxides.", "With spin–orbit coupling a gap in r²SCAN is usually too narrow, so it needn't be nearer the real one than the gap without.", "r²SCAN can choose the wrong magnetic order, or give one to a crystal that really has none."], "caution": "The crystal's structure or ground state is in some doubt; see the notes after the results.", "values": {"curie_temperature_K": null}, "structure": {"cell": {"a": 11.28, "b": 6.374, "c": 5.22}, "sites": [["Na", "4a", 0, 0, 0], ["Yb", "4c", 0.2233, 0.25, 0.4984], ["Ge", "4c", 0.4031, 0.25, 0.054], ["O", "4c", 0.0477, 0.25, 0.327], ["O", "4c", 0.3903, 0.25, 0.7242], ["O", "8d", 0.1736, 0.5404, 0.7095]], "relaxed_in": "r²SCAN", "starting_structure": "a calculated one from the Materials Project"}, "ground_state": {"method": "r²SCAN", "program": "dft", "energy_above_hull_meV_per_atom": 0, "magnetic_order": "ferromagnetic", "kind_of_order_is_decided_in_this_method": false}, "notes_on_the_results": {"notes": ["Because of the f moments of Yb, none of the figures below is given as a value.", "They are fitted to E = −Σ J e·e over pairs of unit vectors, so a positive J favours parallel spins. There are 7 couplings, out to 7.0 Å, which take in those of longer bonds. Of the couplings, 1 is too small to tell from none, and taken as none. The fit misses the energies by 0.00 meV per spin, where those energies span 0.35 meV per spin. The spins are Yb 1.0 μB, by the orders' net moments. Spin–orbit coupling is left out, and the functional describes the f moments of Yb badly, so what follows may be far from the truth.", "The chief couplings in meV, each with the first atom's number of such neighbours: Yb–Yb +0.07 (4 at 4.16 Å), +0.01 (2 at 5.22 Å), +0.04 (2 at 5.96 Å), +0.02 (4 at 6.21 Å), −0.01 (2 at 6.37 Å).", "All of one atom's couplings add up to: Yb +0.41 meV.", "In the model this order is stable against every small turn, so no spiral, canting or other order lies lower.", "In a classical Monte Carlo (UppASD) it orders at 1.2 K, against 1.6 K in mean field. The Curie–Weiss temperature is +1.6 K for these classical spins.", "Magnons, by UppASD's linear spin-wave theory without anisotropy: their band is 1.4 meV wide, and the stiffness D of ħω = Dq² is 3.1 meV Å², the geometric mean of three principal values that run from 2.7 to 4.2. That is an exchange stiffness A of 0.01 pJ/m.", "The remaining notes are on the crystal's structure and ground state.", "The magnetic order is undecided, since the lowest states are too close to rank with confidence.", "The ground state's band edges weren't searched for again with spin–orbit coupling, so its gap with that may be too wide."]}, "run_times": {"this_property": ["r²SCAN single point, 15 runs (spin-polarised): from 18 s (28 atoms, 48 k-points) to 51 s (56 atoms, 32 k-points) on 16 vCPUs (AMD EPYC), summing to 8.0 min.", "UppASD, classical Heisenberg Monte Carlo temperature scan with the model's ground state and spin waves (4 spins and 28 couplings per cell, supercells of some thousands of spins): 20 s on 16 vCPUs (AMD EPYC).", "Together these used 2.2 vCPU-hours."]}}